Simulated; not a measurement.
{"material": "amorphous Hf₂₈Al₂₁Zr₂₁Te₃₀ oxide", "family": "optical oxide films and glasses", "design": {"base": "Zr", "second": "Al", "second_percent": 21, "third": "Hf", "third_percent": 28, "fourth": "Te", "fourth_percent": 30}, "nominal_atomic_percent": {"Al": 7.25, "Hf": 9.67, "O": 65.46, "Te": 10.36, "Zr": 7.25}, "method": "The learned potential PET-MAD-S 1.6 cooled 6 melts of about 101 atoms (starting temperature 4100 to 4400 K) at 89 to 97 K/ps, with its pressure corrected to DFT's, to 45% of their starting temperature, and then to 300 K in a few ps. r²SCAN+rVV10 then relaxed each glass's atoms and volume at 0 K. Springs kept the hot anions from pairing. So fast a quench leaves more disorder than a real glass has, and the composition may really crystallise or unmix. VASP then calculated the cells in r²SCAN+rVV10 at one k-point, without spin. A cell counts as relaxed if no force is over 0.15 eV/Å. A learned potential proposes how the ions follow a strain or a field, and directions in which it slides are pinned. That can leave one cell's modulus a fifth too high. The moduli are Voigt's averages, an upper bound. Neighbours are counted within 1.32 times the cation's usual distance to its three nearest anions, and their means are over the cations. The mean bond length averages each kind of bond's median. The formation energy is from the elements' crystals and molecules, whose runs had their own cutoff and k-meshes, with no correction. The electrons' responses are plain r²SCAN's. The spectrum is of independent electrons on a finer mesh, with the empty bands raised by HSE06's shift. Tauc's line is fitted where α is 30,000 to 200,000 per cm, and no gap is given where it ends well below the cells' lowest transitions. The index is at 633 nm, from ε∞ in a finite field, with that spectrum's dispersion.", "check_against_measurements": {"summary": "Against measurements on dense films and bulk glasses of oxides and oxynitrides, this method's mean error, and its root-mean-square error in a change, were: density 1% low and 5% (45 cases); Young's modulus 18% low and 21% (29 cases); index 1% high and 3% (34 cases); dielectric constant κ 3% low and 37% (76 cases); Tauc gap 13% low and 23% (31 cases, and 1 with no value). Over amorphous materials of all sorts, they were 1% high and 2% for 50 bond lengths, and 1% high and 13% for 53 coordination numbers. No formation energy or thermal conductivity was compared.", "properties": {"density": {"bar": "met", "least_change_taken_as_resolved": "12%"}, "Young's modulus": {"bar": "missed, with an error in a change of 21% (23% among films), against a bar of 11% and 64% for predicting no change", "least_change_taken_as_resolved": "26%"}, "refractive index": {"bar": "missed, with an error in a change of 4.1% among films, against a bar of 3.5% and 19% for predicting no change", "least_change_taken_as_resolved": "7%"}, "dielectric constant κ": {"bar": "missed, with an error in a change of 37% (45% among films), against a bar of 15% and 90% for predicting no change", "least_change_taken_as_resolved": "57%"}, "Tauc gap": {"bar": "missed, with an error in a change of 23%, against a bar of 9% and 39% for predicting no change", "least_change_taken_as_resolved": "26%"}, "mean bond length": {"bar": "missed, with an error in a change of 2.7% among films, against a bar of 2% and 22% for predicting no change", "least_change_taken_as_resolved": "4%"}, "mean coordination number": {"bar": "missed, with an error in a change of 13% (15% among films), against a bar of 10% and 69% for predicting no change", "least_change_taken_as_resolved": "17%"}}}, "density_g_per_cm3": {"mean": 6.158, "standard_error": 0.061, "cells": 6}, "youngs_modulus_gpa": {"mean": 99.728, "standard_error": 5.819, "cells": 6}, "refractive_index": {"mean": 2.055, "standard_error": 0.028, "cells": 4}, "static_dielectric_constant": {"mean": 16.278, "standard_error": 0.921, "cells": 4}, "tauc_gap_ev": {"mean": 4.258, "standard_error": 0.066, "cells": 4}, "mean_coordination": {"mean": 5.271, "standard_error": 0.055, "cells": 6}, "mean_bond_length_angstrom": {"mean": 2.022, "standard_error": 0.005, "cells": 6}, "formation_energy_ev_per_atom": {"mean": -2.789, "standard_error": 0.017, "cells": 6}, "reuss_lower_bound_on_youngs_modulus_gpa": 89.833, "neighbours": {"Al": {"O": {"number": 4.5, "median_distance_angstrom": 1.794}}, "Hf": {"O": {"number": 6.475, "median_distance_angstrom": 2.112}}, "O": {"Al": {"number": 0.497, "median_distance_angstrom": 1.794}, "Hf": {"number": 0.96, "median_distance_angstrom": 2.112}, "Te": {"number": 0.611, "median_distance_angstrom": 1.93}, "Zr": {"number": 0.714, "median_distance_angstrom": 2.139}}, "Te": {"O": {"number": 3.857, "median_distance_angstrom": 1.93}}, "Zr": {"O": {"number": 6.455, "median_distance_angstrom": 2.139}}}, "spectrum": {"note": "Near and below the gap it includes the defect states that so fast a quench leaves.", "photon_energy_ev": [3.3, 3.8, 4.3, 4.8, 5.3, 5.8, 6.3, 6.8, 7.3], "epsilon_2": [0.0, 0.008, 0.055, 0.37, 1.262, 2.192, 3.146, 3.976, 4.472]}, "notes_on_the_results": {"remarks": ["HSE06's highest filled and lowest empty levels at Γ, which may be a defect's, lie 4.35, 3.66, 4.68, 4.02 eV apart in the cells. It puts the six levels on each side of the gap 0.99 eV further apart, on average, than r²SCAN does.", "Tauc's line is fitted to the cells' mean r²SCAN spectrum of independent electrons, raised by that much, where α is 30,000 to 200,000 cm⁻¹. α first reaches 10,000 cm⁻¹ at 4.40 eV and 100,000 cm⁻¹ at 5.15 eV.", "The cells' own indices are 2.011, 2.059, 2.131, 2.017, and those cells' mean density is 6.109 g/cm³."]}, "run_times": ["melt and quench on the learned potential PET-MAD-S 1.6 (with VASP's single points, to correct its pressure), 6 runs (99 to 104 atoms): 3,908 to 11,947 s each on 4 vCPUs (AMD EPYC, Intel Xeon).", "r²SCAN+rVV10 relaxation in VASP, 6 runs (99 to 104 atoms): 443 to 2,697 s each on 16 vCPUs (AMD EPYC, Intel Xeon).", "r²SCAN response to a field in VASP, 4 runs (99 to 104 atoms): 1,181 to 5,553 s each on 16 vCPUs (AMD EPYC, Intel Xeon).", "r²SCAN+rVV10 force constants in VASP, 4 runs (99 to 104 atoms): 503 to 1,155 s each on 16 vCPUs (AMD EPYC).", "r²SCAN+rVV10 elastic constants in VASP, 6 runs (99 to 104 atoms): 784 to 2,146 s each on 16 vCPUs (AMD EPYC, Intel Xeon).", "HSE06 levels in VASP, 4 runs (99 to 104 atoms): 182 to 371 s each on 16 vCPUs (AMD EPYC, Intel Xeon).", "r²SCAN optical spectrum in VASP, 4 runs (99 to 104 atoms): 617 to 943 s each on 16 vCPUs (AMD EPYC, Intel Xeon)."]}